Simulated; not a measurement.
{"formula": "ZnFeGeO4", "space_group": "P4_122", "property": "relaxed structure and formation energy", "method": {"name": "r²SCAN+U (U = 2.5 eV on Fe)", "program": "dft", "known_error": "On oxides and halides with a U in our tests, it missed measured formation enthalpies by 0.03 eV per atom and volumes by 1% on average. Its competing phases and elements may have used any of our builds. Put on one zero, their energies agreed within 0.13 meV per atom in nine of ten, but about one magnetic run in fifty ended in another state."}, "notes": ["A learned potential took the relaxation's first steps, and DFT finished it. No distortion of lower symmetry was looked for, except any that an order of spins or orbitals brings, so the crystal may be unstable against one.", "The hull is built from a list of measured and predicted phases of these elements, in the same method. Most of those were relaxed by a learned potential and then loosely by DFT, which in a few left the potential's cell as it was.", "The energies of the metals with a U, and of O₂, F₂ and Cl₂, each have a shift that is fitted to measured formation enthalpies.", "A label such as O1 counts that element's sites, in the structure's order.", "The formation energy is relative to hcp Zn, Fe's fitted energy, diamond Ge and O₂'s fitted energy.", "Our list of phases has no other structure of this formula, so none was compared.", "Its gap is called direct or indirect in the zone of the magnetic cell, which is twice as large as the crystal's primitive cell and folds its bands.", "In our tests on oxides, the gap in r²SCAN with a U missed measured ones by 0.5 eV on average, and was about as often too wide as too narrow.", "r²SCAN+U can choose the wrong magnetic order, or give one to a crystal that really has none."], "caution": "Some of these results are doubtful; see the notes after them.", "structure": {"cell": {"a": 5.929, "c": 8.381}, "sites": [["Zn", "4a", 0, 0.2515, 0], ["Fe", "4b", 0.5, 0.2509, 0], ["Ge", "4c", 0.2467, 0.2467, 0.375], ["O", "8d", 0.0024, 0.2481, 0.2511], ["O", "8d", 0.2483, 0.4924, 0.4966]], "relaxed_in": "r²SCAN+U (U = 2.5 eV on Fe)", "before_relaxation": {"source": "a calculated one from the Open Quantum Materials Database", "space_group": "P4_122", "cell": {"a": 5.926, "c": 8.342}, "sites": [["Zn", "4a", 0, 0.2511, 0], ["Fe", "4b", 0.5, 0.2503, 0], ["Ge", "4c", 0.2482, 0.2482, 0.375], ["O", "8d", 0.0015, 0.2494, 0.2515], ["O", "8d", 0.2498, 0.4948, 0.4976]]}}, "values": {"formation_energy_eV_per_atom": -1.756, "energy_above_hull_meV_per_atom": 22, "band_gap_eV": 1.37, "gap_is_direct": true, "least_direct_gap_eV": 1.37, "density_g_per_cm3": 5.81, "volume_Å3_per_atom": 10.52, "magnetic_order": "antiferromagnetic", "kind_of_order_is_decided_in_this_method": true, "net_moment_μB_per_formula_unit": 0.0, "dimensions_of_bonding": 3, "is_polar": false, "nearest_neighbours_Å": {"Ge–O": 1.78, "Zn–O": 2.1, "Fe–O": 2.12}, "neighbours": {"Zn": "6 O (4 at 2.10 and 2 at 2.12 Å) [ZnO₆ octahedron]", "Fe": "6 O (4 at 2.12 and 2 at 2.13 Å) [FeO₆ octahedron]", "Ge": "4 O at 1.78 Å [GeO₄ tetrahedron]", "O1": "1 Ge at 1.78 Å, 2 Zn at 2.10 Å and 1 Fe at 2.12 Å", "O2": "1 Ge at 1.78 Å, 1 Zn at 2.12 Å and 2 Fe at 2.12 and 2.13 Å"}, "shortest_distances_of_other_pairs_Å": {"Fe–Fe": 2.96, "Zn–Fe": 2.96, "Zn–Zn": 2.97, "Zn–Ge": 3.46, "Fe–Ge": 3.47, "Ge–Ge": 3.6}, "lowest_mixture_of_other_formulas": [{"formula": "Fe2GeO4", "space_group": "Fd-3m", "share_of_atoms": 0.5, "formation_energy_eV_per_atom": -1.718, "structure_is_from": "the Materials Project"}, {"formula": "Zn2GeO4", "space_group": "P4_122", "share_of_atoms": 0.5, "formation_energy_eV_per_atom": -1.838, "structure_is_from": "Alexandria"}], "energy_above_that_mixture_meV_per_atom": 22}, "notes_on_the_results": {"notes": ["Through its 6 O, Zn shares edges with 2 Zn and 4 Fe, and corners with 6 Ge. Through its 6 O, Fe shares edges with 4 Zn and 2 Fe, and corners with 6 Ge. Through its 4 O, Ge shares corners with 6 Zn and 6 Fe.", "The Zn₂GeO₄ in the mixture lies 8 meV per atom below a measured form, which is in space group R-3 (COD 9014631).", "Occupations of the d shells' natural orbitals, out of 1 for each spin, with U = 2.5 eV on Fe: Fe, majority 1.00 × 2, 0.99 × 3 and minority 0.97, 0.11 × 2, 0.03 × 2.", "The electrons with a U may settle in several states, and this is the lowest that a search found in this cell."]}, "run_times": {"relaxation_and_ground_state": ["The learned potential PET-OMat, first guess at the structure, which DFT may not use (28 atoms): 11 s on 4 vCPUs (Intel Xeon).", "r²SCAN+U single point, 7 runs (28 atoms): from 20 s (36 k-points, light settings) to 2.1 min (36 k-points, spin-polarised) on 4 vCPUs (Intel Xeon), summing to 6.8 min.", "r²SCAN+U single point, 11 runs (spin-polarised): from 16 s (28 atoms, 36 k-points, light settings) to 86 s (28 atoms, 256 k-points) on 16 vCPUs, summing to 6.8 min.", "r²SCAN+U search for the lowest filling of the orbitals, 2 runs (spin-polarised, light settings): 68 s (56 atoms, 4 k-points) and 6.9 min (28 atoms, 8 k-points) on 4 vCPUs (Intel Xeon).", "r²SCAN+U relaxation (28 atoms, 64 k-points, spin-polarised, 5 steps): 68 s on 16 vCPUs (Intel Xeon).", "r²SCAN+U single point with band energies, 2 runs (56 atoms, 96 k-points, spin-polarised): 86 s (bands at 14 k-points) and 2.7 min (bands at 53 k-points) on 16 vCPUs (Intel Xeon).", "Together these used 4.2 vCPU-hours."]}}